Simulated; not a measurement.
{"formula": "Sr2TmSbO6", "space_group": "P2_1/c", "property": "surface energy and band edges", "of": {"face": "(0 1 0)", "termination": "O, with O at 0.13 Å and SrO at 1.20 Å beneath it as cut"}, "method": {"name": "r²SCAN on a slab, with HSE06 for the band edges that are marked so", "program": "our DFT code", "known_error": "In our tests on ten faces, ionisation energies were on average 0.4 eV off in HSE06 and 0.8 in r²SCAN, and up to 1.1 and 1.7 too low (MgO), and seven faces' affinities 0.3 and 0.4 eV off on average, and up to 0.9 and 1.2; the surface energy is untested."}, "notes": ["The band edges are the crystal's own, and leave out the face's states in the gap.", "The cut breaks 12.7 Sr–O (2.69 to 2.80 Å), 4.2 Sb–O (1.99 Å) and 4.2 Tm–O (2.19 Å) bonds per nm², besides 4.2 Sr–O (3.20 Å) contacts, for the two new faces together.", "The band edges leave out the 4f levels of Tm, which may really lie in the gap and set the ionisation energy or the affinity.", "The slab is bare and stoichiometric. A learned potential (PET-OMat) chose its cut and starting positions, from which r²SCAN relaxed it, with its middle held. A reconstruction may have been missed.", "The values leave out spin–orbit coupling.", "The remaining notes are on the crystal's structure and ground state.", "Tm is calculated as trivalent, with its 4f electrons held in the core, so their moment and levels are left out. Its PAW file is pslibrary's, regenerated with an added f projector that was set by agreement with VASP.", "Tm's empty 4f level may really lie below the conduction band, and narrow the gap.", "The gap in r²SCAN is usually too narrow, unless a real 4f level lies inside it.", "The ground state's values with spin–orbit coupling are our DFT code's without it, plus the changes that VASP finds in r²SCAN, since our DFT code can't add it with our PAW files that hold 4f electrons in the core."], "caution": "The crystal's structure or ground state is in some doubt; see the notes after the results.", "structure": {"cell": {"a": 5.784, "b": 5.813, "c": 10.011, "beta": 125.12}, "sites": [["Sr", "4e", 0.2569, 0.0285, 0.7505], ["Tm", "2a", 0, 0, 0], ["Sb", "2d", 0.5, 0, 0.5], ["O", "4e", 0.1926, 0.016, 0.2626], ["O", "4e", 0.2664, 0.7059, 0.0363], ["O", "4e", 0.3343, 0.2286, 0.0377]], "relaxed_in": "r²SCAN", "starting_structure": "a calculated one from the Open Quantum Materials Database", "slab": {"atoms": 60, "thickness_A": 17.4, "surface_cell": {"a": 5.78, "b": 8.19, "gamma": 90.2}}}, "values": {"surface_energy_J_per_m2": 1.47, "ionisation_energy_eV": 6.71, "electron_affinity_eV": 2.02, "ionisation_energy_hse06_eV": 7.45, "electron_affinity_hse06_eV": 1.76, "gap_at_face_eV": 2.67, "filled_surface_states_above_valence_top_eV": 0.8, "empty_surface_states_below_conduction_bottom_eV": 1.22, "tensile_surface_stress_averaged_over_directions_N_per_m": 0.7, "outer_atoms_move_out_from_slab_middle_A": {"O": -0.35}}, "ground_state": {"method": "r²SCAN", "program": "our DFT code", "energy_above_hull_meV_per_atom": 0, "magnetic_order_without_4f_moments": "none"}, "notes_on_the_results": {"notes": ["The remaining notes are on the crystal's structure and ground state.", "Learned potentials relaxed some other structures of this formula and put them higher, and DFT didn't calculate them, so one may still be lower."]}, "run_times": {"this_property": ["The learned potential PET-OMat, first guess at the structure, which DFT may not use (20 atoms): 9 s on 4 vCPUs (Intel Xeon).", "The learned potential PET-OMat, screening and relaxations of candidate slabs, 3 runs (at most 128 atoms): from 97 s (1 face) to 8.9 min (14 faces) on 16 vCPUs (AMD EPYC), summing to 12 min.", "Our DFT code, r²SCAN single point, 8 runs (cell with vacuum): from 22 s (40 atoms, 9 k-points) to 54 s (60 atoms, 12 k-points) on 16 vCPUs, summing to 4.9 min.", "Our DFT code, r²SCAN single point, 5 runs: from 23 s (20 atoms, 48 k-points) to 78 s (40 atoms, 6 k-points, cell with vacuum) on 4 vCPUs (Intel Xeon), summing to 4.0 min.", "Our DFT code, r²SCAN relaxation in a fixed cell, 6 runs (cell with vacuum): from 27 s (40 atoms, 6 k-points, 7 steps) to 78 s (60 atoms, 9 k-points, 6 steps) on 16 vCPUs (Intel Xeon), summing to 4.6 min.", "Our DFT code, r²SCAN single point with band energies, 3 runs (60 atoms, cell with vacuum): from 3.2 min (12 k-points, bands at 29 k-points) to 6.6 min (16 k-points, bands at 38 k-points) on 16 vCPUs (Intel Xeon), summing to 14 min.", "Our DFT code, r²SCAN single point with band energies, 2 runs (20 atoms, 24 k-points, bands at 1 k-point): 16 to 17 s each on 4 vCPUs (Intel Xeon).", "Our DFT code, HSE06 single point with band energies (20 atoms, 24 k-points, bands at 3 k-points): 73 s on 16 vCPUs (Intel Xeon).", "Our DFT code, HSE06 single point, 3 runs (40 atoms, cell with vacuum): from 11 min to 15 min (both of those: 6 k-points) on 16 vCPUs (Intel Xeon), summing to 38 min.", "Together these used 20 vCPU-hours.", "These runs were for 3 cuts of its faces together."]}}